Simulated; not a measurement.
{"material": "amorphous Hf₆₂Zr₃₃La₅ oxide", "nominal_atomic_percent": {"Hf": 20.84, "La": 1.68, "O": 66.39, "Zr": 11.09}, "how_its_cells_were_made": "The learned potential PET-MAD-S 1.6 cooled 6 melts of about 101 atoms (starting temperature 4300 to 4500 K) at 94 to 290 K/ps, with its pressure corrected to DFT's, to 45% of their starting temperature, and then to 300 K in a few ps. VASP, in r²SCAN+rVV10 without spin, then relaxed each glass's atoms and volume at 0 K. Springs kept the hot anions from pairing. So fast a quench leaves more disorder than a real glass has, and the composition may really crystallise or unmix.", "cell": "Number 1 of 6. One cell's values scatter about the glass's.", "atoms_in_the_cell": {"Hf": 21, "La": 2, "O": 67, "Zr": 11}, "structure": {"method": "A learned potential's quench, last relaxed in r²SCAN+rVV10 by our DFT code.", "cubic_cell_side_angstrom": 10.748, "positions_angstrom": {"Hf": [[8.65, 0.94, 5.72], [10.46, 9.2, 10.73], [2.42, 5.3, 7.25], [2.49, 8.98, 2.36], [9.05, 3.93, 0.03], [7.91, 6.19, 2.33], [6.0, 8.27, 3.66], [2.13, 3.52, 4.05], [9.4, 8.7, 7.29], [9.35, 4.01, 4.04], [10.61, 1.45, 8.12], [2.99, 7.47, 10.07], [7.14, 3.21, 7.56], [3.9, 7.96, 5.9], [4.36, 0.33, 3.82], [6.11, 10.18, 7.17], [9.8, 4.89, 7.31], [7.81, 6.84, 9.63], [8.07, 0.82, 9.98], [9.68, 9.07, 3.0], [0.32, 6.08, 1.91]], "La": [[0.35, 1.5, 1.55], [3.93, 5.86, 2.04]], "O": [[4.12, 0.53, 10.22], [10.47, 2.73, 9.79], [10.13, 0.29, 10.08], [3.75, 7.99, 3.66], [8.7, 2.04, 1.13], [0.65, 9.89, 1.81], [2.59, 2.19, 2.64], [5.09, 9.69, 5.14], [0.79, 4.04, 7.91], [5.54, 3.92, 6.28], [3.6, 10.72, 1.97], [7.99, 8.04, 3.44], [4.17, 8.9, 9.26], [6.6, 0.53, 0.62], [4.38, 0.42, 7.49], [8.9, 10.05, 1.38], [4.44, 6.14, 10.43], [7.81, 2.76, 9.51], [5.41, 3.16, 0.64], [2.67, 9.21, 6.93], [5.63, 6.85, 5.05], [2.22, 6.68, 5.71], [7.96, 9.75, 6.19], [2.6, 3.69, 6.0], [7.92, 4.87, 6.42], [6.77, 8.15, 10.66], [1.96, 1.22, 7.67], [10.31, 6.88, 6.89], [6.78, 1.48, 6.44], [3.3, 3.87, 8.53], [10.66, 1.09, 5.96], [6.67, 10.32, 9.07], [9.2, 5.26, 9.18], [1.63, 9.18, 10.03], [8.92, 0.04, 3.82], [0.33, 4.79, 0.36], [1.9, 7.12, 1.1], [5.43, 2.67, 8.51], [10.51, 8.92, 5.32], [2.39, 10.25, 4.23], [9.66, 6.16, 3.65], [0.21, 9.95, 7.75], [4.16, 4.2, 3.64], [6.48, 5.23, 8.7], [9.21, 2.84, 7.09], [1.97, 1.85, 10.63], [6.06, 10.06, 2.78], [9.69, 7.52, 1.31], [3.97, 8.4, 1.03], [5.53, 8.29, 7.16], [7.8, 7.35, 7.65], [4.18, 1.87, 5.08], [0.77, 7.88, 3.26], [4.18, 6.27, 7.23], [8.79, 0.58, 7.98], [8.08, 2.39, 4.28], [1.64, 5.28, 3.24], [6.02, 6.83, 2.3], [3.13, 4.02, 0.45], [5.72, 1.78, 3.04], [0.18, 2.86, 3.55], [7.26, 4.73, 3.58], [7.65, 5.46, 0.44], [1.92, 6.11, 9.04], [9.38, 4.52, 2.04], [9.37, 8.25, 9.35], [10.72, 4.76, 5.43]], "Zr": [[1.56, 3.81, 9.86], [5.83, 3.4, 4.31], [4.96, 4.27, 9.84], [0.37, 6.81, 4.98], [6.25, 6.25, 6.87], [3.79, 1.96, 0.95], [5.43, 9.61, 0.08], [3.98, 2.39, 7.07], [1.24, 10.28, 5.94], [2.89, 10.47, 8.86], [7.53, 0.85, 2.4]]}}, "density": {"method": "The volume that VASP's r²SCAN+rVV10 gave after the learned potential's quench.", "known_error": "It was 4% from the measured density (root mean square) in 45 oxide glasses and dense films.", "g_per_cm3": 8.16}, "thermal_conductivity": {"method": "Calculated by the harmonic theory of Allen and Feldman, in r²SCAN+rVV10 without spin, by our plane-wave PAW DFT code. That relaxed the cell's atoms again at its volume, to 0.003 eV/Å, and found its force constants by perturbation theory, at 500 eV and Γ. They were interpolated to 4×4×4 wavevectors, with the long-ranged forces of the Born charges. A mode's diffusivity sums its couplings to the others by the heat flux, and we gave that sum's delta function a Gaussian's standard deviation of 1.1 meV, which is four spacings of the lower half of the modes. The modes have Bose–Einstein statistics, and the structure is frozen at every temperature. Anharmonicity, the long free paths of sound waves, any electrons' heat and a film's interfaces are left out.", "known_error": "It usually reads low, and it failed its check on films. For about 55 bulk oxide glasses at room temperature, it gave a median 0.8 of the measured value, and 0.65 to 1.1 for eight in ten. About a quarter of those were measured as diffusivities, which we multiplied by our own heat capacities. For 19 oxide and nitride films the median was 0.8 too, but that range was 0.5 to 1.6, and it predicted the changes between one laboratory's films no better than assuming none. In–Zn and In–Ga–Zn oxides read 0.45 to 0.75, and no oxide of Hf or Zr could be checked. Other temperatures are nearly unchecked, and the cold values can be much lower still, as Si₃N₄'s was at 100 K.", "cautions": ["Some of these results are doubtful; see the notes after them."], "at_300_k_w_per_m_k": 0.939, "along_x_y_and_z_at_300_k_w_per_m_k": [0.959, 0.91, 0.949], "by_temperature_w_per_m_k": {"100 K": 0.456, "150 K": 0.636, "200 K": 0.772, "250 K": 0.87, "300 K": 0.939, "400 K": 1.03, "500 K": 1.07, "600 K": 1.1}, "notes_on_the_results": {"cautions": ["In this cell, some interpolated modes away from Γ are imaginary, and are left out.", "In this cell, halving or doubling the Gaussian changes the value at 100 K by 10%."]}}, "dielectric_response": {"method": "Perturbation theory in r²SCAN+rVV10 by our DFT code, on a shifted 2×2×2 mesh, with the ions' part from the harmonic modes at Γ. One soft mode can dominate that part in a cell.", "known_error": "These weren't themselves checked against measurements. In 356 oxide cells both constants were a median 2% above those of a method in VASP, whose static constant erred by about 25% against measured oxides. That one was 1.6 to 1.8 times too high for five of nine films with much La or Zr, and only 0.4 to 0.6 of the four highest measured constants, those of Nb₂O₅, SrTa₂O₆, LaLuO₃ and a bismuth borate.", "electronic_dielectric_constant": 4.61, "static_dielectric_constant": 27.2, "mean_born_charges_e": {"Hf": 5.07, "La": 4.19, "O": -2.57, "Zr": 5.19}}, "notes_on_the_results": {"remarks": ["1 of the 6 melts showed Bragg peaks at first, and ended amorphous only when cooled again, faster."]}, "run_times": ["r²SCAN+rVV10 relaxation, perturbation theory with a field and Allen–Feldman sums in our DFT code (101 atoms): 780 s on 16 vCPUs (AMD EPYC)."]}